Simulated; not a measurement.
{"material": "amorphous SiO₂/largely crystalline HfO₂ with an oxide layer of 75% Ge and 25% Be", "family": "dipole layers between amorphous silica and largely crystalline hafnia", "design": {"dopant": "Ge", "codopant": "Be", "share": 25}, "added_cations_1e14_per_cm2": {"Be": 1.81, "Ge": 5.44}, "method": "Learned potentials made this structure. NEP89 quenched the two films, and PET-MAD relaxed them, and then, with every mass set to 25 u, melted the middle of the stack at 5000 K, held it at 3200 K for 4.5 ps, cooled it to 1400 K in 9 ps and then to 100 K, and relaxed it. r²SCAN at 500 eV (PAW, Γ point, dipole correction) then relaxed it for up to 12 steps, towards 0.12 eV/Å. Atoms tagged 0 stayed where the potentials put them, and those tagged 2 moved as one body. The undoped stacks' and crystalline oxides' values were calculated beforehand in the DFT code, with the same PAW files. A threshold shift is the vacuum step of a blank, which is the same stack with a layer of HfO₂, less this stack's.", "check_against_measurements": "This method missed its check: for six elements, differences between mean shifts were 0.32 V off, where 0.25 was allowed and predicting no change gives 0.44. That supports a large change's direction, and not its size. The other quantities are unchecked. No measured shift was compared for Be. No measured shift was compared for Ge.", "limits": "There is no silicon channel, gate metal or fixed charge, and the layer was put at the interface by hand. The potentials have no explicit long-range electrostatics. PET-MAD's energies favour large dipoles more than r²SCAN's do, so it probably exaggerates differences between layers. The slab's free faces can set its gap. The melt's height is fixed by an assumed volume for each oxide, which the added thickness mostly repeats.", "note": "This is one small glass. Its step scatters from glass to glass by 0.6 to 1.2 V, depending on the layer, so only the mean of many is a prediction. A state's shares are as the DFT code divides it among the atoms, and another division would give other shares.", "zero_of_the_shifts": "The blank only adds HfO₂ to HfO₂, which should shift nothing, yet its vacuum step lies 0.26 ± 0.05 V from that of the stack with no layer, for an unknown cause. So the zero of these shifts is unsure by about that much, and those from the blank were mostly more negative than the measured ones. This layer's mean shift is negative from the blank and positive from the stack with no layer, so the calculation doesn't show which way it moves a threshold.", "threshold_shift_of_all_cells_V": {"mean": -0.013, "standard_error": 0.083, "cells": 125, "mean_from_the_stack_with_no_layer": 0.26}, "r2SCAN": {"vacuum_step_hafnia_less_silica_eV": -1.914, "slab_gap_eV": 4.191, "highest_filled_state_shares": {"Si": 0.04, "O": 0.96, "Hf": 0.0, "Ge": 0.0, "Be": 0.0}, "lowest_empty_state_shares": {"Si": 0.0, "O": 0.41, "Hf": 0.58, "Ge": 0.01, "Be": 0.0}, "threshold_shift_V": 0.136, "largest_force_left_eV_per_angstrom": 0.111, "dopants": {"Be": {"effective_coordination_number": 2.91, "oxygen_bond_angstrom": 1.544, "share_of_its_oxygens_on_Si": 0.33, "share_of_its_oxygens_on_Hf": 0.83}, "Ge": {"effective_coordination_number": 3.95, "oxygen_bond_angstrom": 1.748, "share_of_its_oxygens_on_Si": 0.27, "share_of_its_oxygens_on_Hf": 0.64}}, "Si_O_Si_bridges": 42, "oxygens_on_one_Si": 12, "O_O_bonds": 0}, "structure_from_the_learned_potentials": {"cell_angstrom": [10.5, 10.5, 29.0], "elements": "Si O O Si O O O O O O O O O O Si O O O O Si O Si O Si O O O Si O O Si O Si Si O O O O O Si O O Si Si Si Si Si O O O O O O Si Si O O O Si Si Si Si O O O O O O Si Si O O O O O Hf O O Hf Hf O O O Hf Hf O Hf O Hf O O Hf O O O O O O O O O O Hf Hf O Hf O Hf Hf Hf O O Hf O O O O O O O O Hf O O O O O O Hf O O Hf O Hf Hf O Hf O Hf Hf Hf O O O O O Ge O O O Ge O O O O O O O Ge Ge Ge Be O Ge O Be", "tags": "0110000011001011011111110101001001100110111010111110011011000011000001101222211212122212221112222212212111211111211122111211212112221111222121221111111111111111111111", "positions_angstrom": [[5.218, 5.362, 8.076], [9.82, 6.504, 11.863], [8.259, 4.859, 9.801], [4.324, 3.213, 6.187], [1.137, 1.319, 6.003], [6.629, 0.207, 6.206], [0.399, 10.289, 8.157], [4.559, 6.758, 7.517], [1.918, 6.902, 11.784], [0.941, 1.3, 10.193], [2.836, 3.386, 5.545], [2.194, 7.564, 6.733], [0.801, 8.059, 9.956], [7.838, 1.337, 8.323], [1.194, 2.694, 9.39], [0.421, 5.566, 9.821], [4.456, 1.588, 6.316], [9.649, 9.742, 10.169], [7.367, 7.352, 10.055], [8.676, 5.793, 12.786], [5.632, 5.415, 9.663], [4.378, 9.824, 9.514], [3.895, 0.505, 10.503], [7.958, 5.845, 16.931], [0.028, 6.51, 5.585], [8.822, 1.5, 10.824], [10.154, 7.907, 7.738], [0.6, 6.766, 10.88], [5.563, 3.87, 5.311], [4.366, 4.037, 7.61], [2.938, 3.474, 11.765], [4.326, 9.26, 6.365], [7.028, 4.199, 6.013], [9.708, 4.752, 9.133], [0.047, 0.237, 12.471], [3.38, 8.829, 8.729], [7.637, 2.713, 6.221], [5.131, 8.702, 10.408], [5.248, 2.087, 19.141], [1.472, 2.885, 6.282], [4.169, 7.248, 13.253], [7.258, 9.967, 10.081], [6.694, 8.65, 10.765], [0.607, 7.782, 6.415], [2.835, 6.348, 12.971], [0.201, 0.11, 6.536], [10.168, 0.593, 10.95], [6.583, 6.385, 17.605], [9.144, 4.364, 13.452], [8.484, 6.882, 13.969], [4.394, 2.844, 11.655], [1.792, 2.91, 7.873], [9.182, 0.542, 6.224], [7.072, 5.778, 10.364], [7.567, 1.039, 9.899], [9.522, 5.233, 7.634], [6.276, 1.77, 10.512], [2.19, 3.562, 10.344], [10.381, 8.952, 8.97], [7.81, 1.194, 6.721], [5.103, 0.162, 6.757], [3.623, 8.076, 7.304], [10.18, 3.232, 9.214], [7.259, 5.591, 11.98], [5.194, 0.178, 8.365], [0.514, 9.245, 5.701], [6.644, 5.122, 7.308], [0.252, 3.848, 5.809], [9.777, 5.136, 6.047], [4.979, 1.374, 11.401], [2.062, 2.501, 12.743], [8.309, 4.967, 5.325], [0.3, 1.816, 19.32], [5.439, 8.488, 21.864], [5.44, 5.769, 21.68], [1.942, 7.023, 23.261], [1.941, 5.77, 21.68], [3.581, 10.021, 20.063], [7.348, 8.585, 17.765], [5.437, 1.768, 23.253], [8.615, 1.951, 18.082], [3.687, 0.475, 23.618], [4.088, 6.812, 16.052], [7.188, 9.606, 22.15], [0.189, 4.361, 22.167], [1.936, 3.243, 21.871], [10.346, 3.429, 18.105], [7.185, 2.915, 23.687], [8.936, 1.768, 23.256], [8.938, 3.246, 21.874], [1.393, 6.785, 16.727], [2.823, 5.267, 16.346], [7.16, 5.045, 20.055], [7.188, 8.17, 23.683], [1.932, 0.52, 21.666], [8.943, 5.774, 21.686], [8.935, 0.521, 21.667], [1.941, 8.49, 21.863], [8.813, 7.267, 16.875], [0.186, 2.915, 23.689], [5.437, 0.517, 21.666], [3.334, 4.034, 19.983], [3.688, 4.358, 22.16], [1.846, 0.45, 19.511], [0.074, 4.538, 20.008], [10.403, 10.275, 14.406], [3.69, 8.172, 23.682], [0.28, 8.288, 17.541], [8.966, 6.018, 19.724], [1.969, 5.695, 19.544], [7.278, 10.236, 19.918], [3.718, 6.55, 19.309], [5.439, 7.022, 23.262], [1.581, 0.914, 15.004], [0.251, 9.835, 20.066], [2.346, 3.785, 15.198], [7.185, 0.473, 23.622], [3.692, 5.726, 23.634], [6.829, 8.544, 12.356], [5.632, 8.495, 18.825], [9.196, 9.47, 18.133], [3.69, 9.606, 22.146], [7.788, 7.57, 19.565], [1.59, 4.501, 17.92], [7.19, 5.727, 23.64], [10.105, 3.482, 16.106], [8.94, 8.493, 21.872], [0.582, 8.634, 15.325], [9.12, 0.474, 19.502], [5.439, 3.242, 21.868], [0.197, 5.727, 23.643], [1.935, 1.768, 23.254], [7.084, 10.422, 16.921], [5.736, 6.575, 19.519], [5.354, 0.11, 19.324], [1.706, 9.768, 17.749], [0.19, 9.608, 22.148], [0.184, 0.473, 23.623], [8.942, 7.025, 23.268], [3.088, 0.217, 16.469], [7.188, 4.36, 22.165], [0.346, 7.051, 19.168], [3.686, 2.916, 23.683], [0.194, 8.171, 23.682], [5.216, 0.558, 12.758], [4.228, 4.215, 17.35], [4.613, 7.889, 14.835], [4.611, 10.433, 17.489], [4.007, 1.541, 14.98], [8.888, 4.941, 17.97], [2.489, 2.293, 14.405], [3.966, 9.557, 14.875], [6.337, 8.136, 15.154], [1.985, 6.318, 14.35], [8.502, 9.712, 14.282], [3.233, 4.87, 12.502], [7.664, 4.963, 15.647], [7.759, 2.261, 15.185], [8.22, 1.157, 16.497], [8.748, 3.715, 15.042], [3.928, 3.068, 18.604], [1.26, 7.271, 15.262], [2.734, 1.761, 18.062], [7.564, 8.355, 13.896], [9.811, 0.665, 16.055], [4.575, 0.365, 14.078]]}, "structure_after_r2SCAN": {"cell_angstrom": [10.5, 10.5, 29.0], "elements": "Si O O Si O O O O O O O O O O Si O O O O Si O Si O Si O O O Si O O Si O Si Si O O O O O Si O O Si Si Si Si Si O O O O O O Si Si O O O Si Si Si Si O O O O O O Si Si O O O O O Hf O O Hf Hf O O O Hf Hf O Hf O Hf O O Hf O O O O O O O O O O Hf Hf O Hf O Hf Hf Hf O O Hf O O O O O O O O Hf O O O O O O Hf O O Hf O Hf Hf O Hf O Hf Hf Hf O O O O O Ge O O O Ge O O O O O O O Ge Ge Ge Be O Ge O Be", "tags": "0110000011001011011111110101001001100110111010111110011011000011000001101222211212122212221112222212212111211111211122111211212112221111222121221111111111111111111111", "positions_angstrom": [[5.218, 5.362, 8.076], [9.748, 6.66, 11.871], [8.198, 4.802, 9.802], [4.324, 3.213, 6.187], [1.137, 1.319, 6.003], [6.629, 0.207, 6.206], [0.399, 10.289, 8.157], [4.559, 6.758, 7.517], [1.863, 6.887, 11.765], [0.961, 1.335, 10.197], [2.836, 3.386, 5.545], [2.194, 7.564, 6.733], [0.826, 8.047, 9.918], [7.838, 1.337, 8.323], [1.196, 2.734, 9.393], [0.312, 5.569, 9.873], [4.456, 1.588, 6.316], [9.706, 9.734, 10.215], [7.403, 7.332, 9.98], [8.596, 5.974, 12.794], [5.604, 5.422, 9.667], [4.38, 9.822, 9.506], [3.883, 0.465, 10.534], [7.713, 6.158, 16.948], [0.028, 6.51, 5.585], [8.811, 1.498, 10.8], [10.154, 7.907, 7.738], [0.54, 6.799, 10.875], [5.563, 3.87, 5.311], [4.366, 4.037, 7.61], [2.909, 3.56, 11.778], [4.326, 9.26, 6.365], [7.028, 4.199, 6.013], [9.651, 4.735, 9.133], [0.025, 0.347, 12.486], [3.38, 8.829, 8.729], [7.637, 2.713, 6.221], [5.171, 8.693, 10.349], [4.952, 2.409, 19.213], [1.472, 2.885, 6.282], [4.059, 7.372, 13.265], [7.321, 9.929, 9.945], [6.736, 8.646, 10.666], [0.607, 7.782, 6.415], [2.75, 6.427, 13.001], [0.201, 0.11, 6.536], [10.18, 0.63, 10.94], [6.344, 6.714, 17.625], [9.047, 4.571, 13.517], [8.385, 7.073, 13.967], [4.333, 2.868, 11.619], [1.792, 2.91, 7.873], [9.182, 0.542, 6.224], [7.051, 5.782, 10.345], [7.555, 1.024, 9.887], [9.522, 5.233, 7.634], [6.263, 1.68, 10.59], [2.153, 3.645, 10.356], [10.381, 8.952, 8.97], [7.81, 1.194, 6.721], [5.103, 0.162, 6.757], [3.623, 8.076, 7.304], [10.17, 3.231, 9.207], [7.208, 5.69, 11.969], [5.194, 0.178, 8.365], [0.514, 9.245, 5.701], [6.644, 5.122, 7.308], [0.252, 3.848, 5.809], [9.777, 5.136, 6.047], [4.918, 1.375, 11.447], [1.991, 2.634, 12.763], [8.309, 4.967, 5.325], [0.018, 2.146, 19.371], [5.149, 8.875, 21.913], [5.15, 6.156, 21.728], [1.653, 7.41, 23.31], [1.652, 6.157, 21.728], [3.294, 10.362, 20.115], [7.104, 8.903, 17.786], [5.147, 2.155, 23.302], [8.356, 2.252, 18.097], [3.398, 0.862, 23.666], [3.918, 7.036, 16.077], [6.898, 9.993, 22.199], [-0.1, 4.748, 22.216], [1.647, 3.63, 21.92], [10.099, 3.762, 18.166], [6.896, 3.302, 23.736], [8.646, 2.155, 23.304], [8.649, 3.633, 21.923], [1.177, 7.066, 16.729], [2.59, 5.535, 16.371], [6.883, 5.394, 20.099], [6.898, 8.557, 23.732], [1.643, 0.906, 21.715], [8.653, 6.161, 21.734], [8.646, 0.908, 21.715], [1.651, 8.877, 21.912], [8.565, 7.586, 16.87], [-0.103, 3.302, 23.737], [5.148, 0.904, 21.714], [3.058, 4.382, 20.029], [3.399, 4.745, 22.208], [1.562, 0.772, 19.538], [-0.202, 4.897, 20.063], [10.22, 10.535, 14.417], [3.401, 8.558, 23.731], [0.009, 8.575, 17.505], [8.687, 6.363, 19.763], [1.694, 6.049, 19.579], [6.999, 10.579, 19.966], [3.44, 6.9, 19.362], [5.15, 7.409, 23.311], [1.352, 1.207, 15.079], [-0.036, 10.19, 20.132], [2.166, 4.018, 15.24], [6.896, 0.86, 23.671], [3.402, 6.113, 23.683], [6.853, 8.624, 12.257], [5.373, 8.821, 18.842], [8.948, 9.78, 18.174], [3.4, 9.993, 22.195], [7.528, 7.914, 19.603], [1.342, 4.825, 17.971], [6.9, 6.114, 23.689], [9.876, 3.797, 16.183], [8.65, 8.88, 21.921], [0.43, 8.909, 15.319], [8.84, 0.797, 19.534], [5.15, 3.629, 21.917], [-0.093, 6.114, 23.692], [1.646, 2.155, 23.303], [6.834, 10.714, 16.921], [5.456, 6.902, 19.525], [5.07, 0.435, 19.377], [1.436, 10.049, 17.806], [-0.099, 9.995, 22.197], [-0.106, 0.86, 23.672], [8.652, 7.412, 23.317], [2.835, 0.423, 16.503], [6.899, 4.747, 22.214], [0.074, 7.38, 19.155], [3.397, 3.303, 23.732], [-0.096, 8.558, 23.73], [5.082, 0.638, 12.861], [3.988, 4.535, 17.424], [4.441, 8.08, 14.83], [4.358, 10.781, 17.539], [3.809, 1.721, 15.023], [8.622, 5.272, 18.013], [2.328, 2.527, 14.451], [3.739, 9.724, 14.932], [6.169, 8.367, 15.075], [1.847, 6.545, 14.357], [8.346, 9.912, 14.249], [3.201, 4.934, 12.591], [7.445, 5.267, 15.666], [7.518, 2.577, 15.227], [7.978, 1.454, 16.514], [8.536, 4.004, 15.096], [3.636, 3.38, 18.658], [1.102, 7.532, 15.254], [2.443, 2.078, 18.101], [7.445, 8.533, 13.858], [9.548, 0.92, 16.05], [4.376, 0.525, 14.158]]}, "run_times": ["melt and quench of 2 cells with the learned potential PET-MAD, 64 runs (166 atoms): 2,776 to 7,722 s each on 4 vCPUs (AMD EPYC, Intel Xeon).", "r²SCAN relaxation, 128 runs (166 atoms): 108 to 814 s each on 16 vCPUs (AMD EPYC, Intel Xeon).", "HSE06 single point, 4 runs (166 atoms): 473 to 689 s each on 16 vCPUs (AMD EPYC)."]}